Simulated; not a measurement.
{"formula": "SrZrO3", "space_group": "Pnma", "property": "core-level shift in X-ray photoemission", "of": {"line": "Sr 3d", "reference": "strontium, in space group 225"}, "method": {"name": "r²SCAN without spin–orbit coupling, with a core electron taken out of one atom in a supercell of 80 atoms, and the valence electrons relaxed (ΔSCF). Our own script subtracts the reference crystal's result", "program": "VASP 6.6.1, with our DFT code and pydefect 0.10.1 for a charged supercell's images", "known_error": "In our tests on 16 lines of oxides with a gap, 11 shifts were 0.4 to 1.5 eV above the measured ones, by 1.1 on average, and the others, which were Ti's and those of the narrow-gap Bi₂O₂Se, were up to 0.8 below them."}, "notes": ["The hole leaves the supercell charged. The screening part includes a correction of +0.47 eV for its periodic images, with the electrons' permittivity of 4.2 to 4.3 that our DFT code gives in r²SCAN.", "Counted from the valence band's top, as the known error's measurements of such crystals are too, a shift tells as much of that top as of the atom's charge. Counted from the Fermi level, as most spectra are, the line would lie higher by up to that top's real distance from the conduction band. The top is r²SCAN's, whose error differs between kinds of state, so a small shift between two crystals with unlike tops may be the functional's.", "A positive shift is a higher binding energy than the reference's. The initial-state part is from the level's depth in the ground state, and the screening part is positive where the hole is screened less well than in the reference. Satellites, vibrations and surfaces are left out.", "The level's depth is from the crystal's own cell, and the screening part from two runs of the supercell with the same settings, with the hole and without. There the hole's atom is a species of its own, and the others may have softer PAW files.", "The reference was calculated at its measured structure.", "The remaining notes are on the crystal's structure and ground state.", "The gap in r²SCAN is typically 20 to 30% too narrow, by our tests."], "values": {"binding_energy_from_the_valence_band_top_eV": 131.06, "binding_energy_shift_eV": -3.14, "initial_state_part_eV": -4.8, "screening_part_eV": 1.66, "counted_from": "the valence band's top", "reference_counted_from": "the Fermi level"}, "structure": {"cell": {"a": 5.839, "b": 8.209, "c": 5.794}, "sites": [["Sr", "4c", 0.0303, 0.25, 0.4933], ["Zr", "4a", 0, 0, 0], ["O", "4c", 0.4814, 0.25, 0.5744], ["O", "8d", 0.2147, 0.5393, 0.7145]], "relaxed_in": "r²SCAN", "starting_structure": "a measured one from the Crystallography Open Database"}, "ground_state": {"method": "r²SCAN", "program": "our DFT code", "energy_above_hull_meV_per_atom": 0, "magnetic_order": "none"}, "run_times": {"this_property": ["Our DFT code, r²SCAN DFPT permittivity and Born charges with their ground state (20 atoms, 36 k-points, further k-points of its own for the field's response): 1.8 min on 4 vCPUs (Intel Xeon).", "pydefect, image-charge correction: 2 s on 4 vCPUs (Intel Xeon).", "Its runs, timed or not, include those on its reference."]}}